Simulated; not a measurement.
{"formula": "KNaPtF6", "space_group": "P312", "property": "effective masses", "method": {"name": "r²SCAN without spin–orbit coupling or phonons, as the bare bands' conductivity masses, averaged over each edge's carriers at 300 K", "program": "The DFT code and BoltzTraP2 26.3.1"}, "notes": ["A carrier's mass is the harmonic mean over directions.", "The distance to the next band is the least at one k-point, among the states within 0.1 eV of the edge.", "Spin–orbit coupling on its heavy atoms can change the masses markedly.", "The remaining notes are on the crystal's structure and ground state.", "In our tests on compounds of Rh, Ir, Pd, Pt or Au with oxygen or a halogen, the gap in r²SCAN was typically 30 to 50% narrower than HSE06's, which may itself be too wide.", "With spin–orbit coupling a gap in r²SCAN is usually too narrow, so it needn't be nearer the real one than the gap without."], "caution": "Some of these results are doubtful; see the notes after them.", "values": {"electron_mass_mₑ": 13, "electron_masses_by_direction_mₑ": {"in the ab plane": 16, "along c": 9.3}, "electron_density_of_states_mass_mₑ": 20, "effective_density_of_conduction_states_at_300_K_per_cm3": 2.3e+21, "conduction_bottom_at": "L", "distance_to_the_next_conduction_band_eV": 0.01, "hole_mass_mₑ": 21, "hole_masses_by_direction_mₑ": {"in the ab plane": 23, "along c": 18}, "hole_density_of_states_mass_mₑ": 26, "effective_density_of_valence_states_at_300_K_per_cm3": 3.4e+21, "valence_top_at": "L", "distance_to_the_next_valence_band_eV": 0.0}, "structure": {"cell": {"a": 5.666, "c": 5.498}, "sites": [["K", "1a", 0, 0, 0], ["Na", "1d", "1/3", "2/3", 0.5], ["Pt", "1f", "2/3", "1/3", 0.5], ["F", "6l", 0.386, 0.0454, 0.6987]], "relaxed_in": "r²SCAN", "starting_structure": "a calculated one from the Alexandria database"}, "ground_state": {"method": "r²SCAN", "program": "dft", "energy_above_hull_meV_per_atom": 20, "magnetic_order": "none"}, "notes_on_the_results": {"on_the_method": {"known_error": "We have no test on bands as narrow as its electrons' and holes', whose masses depend strongly on the functional, and whose real carriers often hop as small polarons."}}, "run_times": {"this_property": ["r²SCAN single point with band energies, 2 runs (9 atoms, 80 k-points): 13 s (bands at 65 k-points) and 15 s (bands at 119 k-points) on 4 vCPUs (AMD EPYC).", "r²SCAN single point with band energies, 2 runs (9 atoms, 80 k-points, bands at 320 k-points): 15 to 17 s each on 16 vCPUs (AMD EPYC).", "BoltzTraP2, band interpolation and Boltzmann transport (9 atoms, 5 bands, 148 irreducible k-points): 5 s on 4 vCPUs (Intel Xeon).", "Together these used 11 vCPU-minutes."]}}